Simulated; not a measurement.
{"material": "β-AlGaO₃/β-Al₀.₇₅In₀.₂₅GaO₃ on β-Al₀.₇₅In₀.₂₅GaO₃(001)", "family": "junctions of β-Ga₂O₃'s alloys", "design": {"substrate": "beta-Al0.75In0.25GaO3", "face": "001", "first": "beta-AlGaO3", "second": "beta-Al0.75In0.25GaO3"}, "junction": "β-AlGaO₃/β-Al₀.₇₅In₀.₂₅GaO₃ on β-Al₀.₇₅In₀.₂₅GaO₃(001)", "structure": "β-gallia", "substrate": "β-Al₀.₇₅In₀.₂₅GaO₃", "face": "(001)", "method": {"program": "dft", "version": "0.2.0 for most permittivities and relaxations of superlattices", "settings": "PAW at 520 eV. Each layer is relaxed in r²SCAN as a strained bulk crystal. Its band edges are those of a dielectric-dependent hybrid, which is PBE0 with its share of exact exchange set once to the inverse of the layer's electronic permittivity in r²SCAN. r²SCAN adds the shifts from a finer k-mesh and from spin–orbit coupling. The potentials at the atoms of an r²SCAN superlattice line up the two layers, whose middles are held while the interfaces relax, and the barriers are the mean of its two interfaces'."}, "check_against_measurements": {"summary": "The barrier for electrons was compared with 10 measured junctions of β-(Al,Ga)₂O₃ on β-Ga₂O₃ (Bhuiyan et al., 2020, 2021 and 2023; Wakabayashi et al., 2018), each a valence offset from photoemission plus measured gaps, with up to 52% Al, which was rounded to eighths. Its mean error was 0.07 eV in a value and 0.12 eV in a change between two junctions, but nine of the ten come from one laboratory and are uncertain by 0.15 to 0.2 eV, and four are on (100), which isn't offered here since its calculated value depends by up to 0.2 eV on where the alloy's cell is cut. The barrier for holes, on which the type of alignment rests, failed its check, and the face's effect, alloys with In or more Al, other substrates and the gaps are unchecked.", "properties": {"barrier for electrons": {"bar": "met", "least_change_taken_as_resolved": "0.2 eV"}}, "failed": {"barrier for holes": "an error in a change of 0.133 eV, against a bar of 0.06 and 0.125 for predicting no change"}}, "warnings": "An alloy is one small ordered cell, the interfaces are undoped, and the atoms don't vibrate. Whether a layer could be grown, or would relax its strain, separate or take another structure, is untested.", "definitions": "The barrier for electrons is the second layer's conduction edge less the first's, and that for holes is the first's valence edge less the second's. Of the four methods, the last is the result, and the only one that the check against measurements speaks of. The substrate only sets the lattice in the plane. Strain is positive under tension, against a lattice that in an alloy is interpolated linearly between calculated ones.", "barriers_from_the_first_layer_into_the_second_eV": {"r²SCAN": {"electrons": -0.429, "holes": 0.028}, "HSE06": {"electrons": -0.434, "holes": 0.014}, "dielectric-dependent hybrid": {"electrons": -0.482, "holes": -0.064}, "that hybrid with spin–orbit coupling": {"electrons": -0.482, "holes": -0.063}}, "calculated_alignment": "between straddling and staggered, as one barrier is under 0.1 eV", "layers": [{"material": "β-AlGaO₃", "is_an_ordered_model_of_an_alloy": true, "strains_along_the_cell_vectors_in_the_plane_percent": [1.97, 2.12], "principal_strains_in_the_plane_percent": [1.97, 2.12], "strain_along_the_growth_percent": -1.23, "mean_bonds_A": {"Al–O": 1.953, "Ga–O in tetrahedra": 1.855}, "electronic_permittivity_r2scan": 3.37, "share_of_exact_exchange": 0.297, "orbitals_of_the_edges_r2scan": {"valence": {"O 2p": 0.987, "Ga 3d": 0.01}, "conduction": {"O 2s": 0.305, "O 2p": 0.056, "Al 3s": 0.208, "Ga 4s": 0.427}}, "gap_eV": {"r²SCAN": 3.699, "HSE06": 4.822, "dielectric-dependent hybrid": 6.041, "that hybrid with spin–orbit coupling": 6.041}, "structure_before_relaxing_A": {"symbols": ["O", "O", "O", "O", "O", "O", "O", "O", "O", "O", "O", "O", "Al", "Al", "Al", "Al", "Ga", "Ga", "Ga", "Ga"], "cell": [[12.268, 0.0, 0.0], [0.0, 3.037, 0.0], [-1.358872, 0.0, 5.479052]], "positions": [[1.874744, 0.0, 0.602696], [8.008744, 1.5185, 0.602696], [5.735698, 0.0, 1.408116], [11.869698, 1.5185, 1.408116], [9.551809, 0.0, 2.394346], [3.417809, 1.5185, 2.394346], [1.357319, 0.0, 3.084706], [7.491319, 1.5185, 3.084706], [5.17343, 0.0, 4.070936], [-0.96057, 1.5185, 4.070936], [9.034384, 0.0, 4.876356], [2.900384, 1.5185, 4.876356], [7.670194, 0.0, 1.720422], [1.536194, 1.5185, 1.720422], [3.238934, 0.0, 3.75863], [9.372934, 1.5185, 3.75863], [10.885311, 0.0, 1.123206], [4.751311, 1.5185, 1.123206], [0.023817, 0.0, 4.355846], [6.157817, 1.5185, 4.355846]]}, "structure_after_relaxing_A": {"symbols": ["O", "O", "O", "O", "O", "O", "O", "O", "O", "O", "O", "O", "Al", "Al", "Al", "Al", "Ga", "Ga", "Ga", "Ga"], "cell": [[12.268, 0.0, 0.0], [0.0, 3.037, 0.0], [-1.438846, 0.0, 5.47766]], "positions": [[1.798013, -0.0, 0.632322], [7.932013, 1.5185, 0.632322], [5.784199, -0.0, 1.439581], [11.918199, 1.5185, 1.439581], [9.474638, -0.0, 2.37997], [3.340638, 1.5185, 2.37997], [1.354517, -0.0, 3.097689], [7.488517, 1.5185, 3.097689], [5.044956, -0.0, 4.038079], [-1.089044, 1.5185, 4.038079], [9.031141, 0.0, 4.845338], [2.897141, 1.5185, 4.845338], [7.643815, -0.0, 1.730195], [1.509815, 1.5185, 1.730195], [3.18534, -0.0, 3.747464], [9.31934, 1.5185, 3.747464], [10.899321, -0.0, 1.148328], [4.765321, 1.5185, 1.148328], [-0.070167, -0.0, 4.329332], [6.063833, 1.5185, 4.329332]]}}, {"material": "β-Al₀.₇₅In₀.₂₅GaO₃", "is_an_ordered_model_of_an_alloy": true, "strains_along_the_cell_vectors_in_the_plane_percent": [0.0, 0.0], "principal_strains_in_the_plane_percent": [0.0, 0.0], "strain_along_the_growth_percent": 0.18, "mean_bonds_A": {"In–O": 2.134, "Al–O": 1.952, "Ga–O in tetrahedra": 1.848}, "electronic_permittivity_r2scan": 3.5, "share_of_exact_exchange": 0.286, "orbitals_of_the_edges_r2scan": {"valence": {"O 2p": 0.982, "Ga 3d": 0.009}, "conduction": {"O 2s": 0.293, "O 2p": 0.071, "In 5s": 0.152, "Al 3s": 0.125, "Ga 4s": 0.345, "Ga 4p": 0.008}}, "gap_eV": {"r²SCAN": 3.298, "HSE06": 4.402, "dielectric-dependent hybrid": 5.495, "that hybrid with spin–orbit coupling": 5.496}, "structure_before_relaxing_A": {"symbols": ["O", "O", "O", "O", "O", "O", "O", "O", "O", "O", "O", "O", "In", "Al", "Al", "Al", "Ga", "Ga", "Ga", "Ga"], "cell": [[12.268, 0.0, 0.0], [0.0, 3.037, 0.0], [-1.343098, 0.0, 5.632068]], "positions": [[1.876479, 0.0, 0.619527], [8.010479, 1.5185, 0.619527], [5.739752, 0.0, 1.447441], [11.873752, 1.5185, 1.447441], [9.558702, 0.0, 2.461214], [3.424702, 1.5185, 2.461214], [1.3662, 0.0, 3.170854], [7.5002, 1.5185, 3.170854], [5.18515, 0.0, 4.184626], [-0.94885, 1.5185, 4.184626], [9.048423, 0.0, 5.01254], [2.914423, 1.5185, 5.01254], [7.675147, 0.0, 1.768469], [1.541147, 1.5185, 1.768469], [3.249755, 0.0, 3.863598], [9.383755, 1.5185, 3.863598], [10.888545, 0.0, 1.154574], [4.754545, 1.5185, 1.154574], [0.036357, 0.0, 4.477494], [6.170357, 1.5185, 4.477494]]}, "structure_after_relaxing_A": {"symbols": ["O", "O", "O", "O", "O", "O", "O", "O", "O", "O", "O", "O", "In", "Al", "Al", "Al", "Ga", "Ga", "Ga", "Ga"], "cell": [[12.268, 0.0, 0.0], [0.0, 3.037, 0.0], [-1.369563, 0.0, 5.642331]], "positions": [[1.861829, 0.0, 0.683848], [8.062135, 1.5185, 0.451186], [5.5535, 0.0, 1.359284], [11.971689, 1.5185, 1.501123], [9.686109, 0.0, 2.592343], [3.311747, 1.5185, 2.449983], [1.364576, 0.0, 3.170517], [7.57182, 1.5185, 3.338657], [5.041604, 0.0, 4.09301], [-0.943006, 1.5185, 4.246213], [9.199362, 0.0, 5.063364], [2.867673, 1.5185, 4.898256], [7.639539, 0.0, 1.792389], [1.513563, 1.5185, 1.808799], [3.178093, 0.0, 3.793542], [9.477558, 1.5185, 3.965351], [10.966855, 0.0, 1.219566], [4.561281, 1.5185, 1.057844], [0.054026, 0.0, 4.528783], [6.044414, 1.5185, 4.409256]]}}], "superlattice": {"thicknesses_A": {"β-Al₀.₇₅In₀.₂₅GaO₃": 14.1, "β-AlGaO₃": 13.7}, "atoms_held": [1, 4, 7, 10, 13, 16, 19, 21, 23, 25, 26, 28, 31, 34, 37, 39, 41, 44, 46, 48, 51, 53, 54, 56, 58, 60, 63, 66, 69, 72, 75, 78, 80, 82, 85, 88, 91, 93, 95, 98], "structure_before_relaxing_A": {"symbols": ["O", "O", "O", "O", "O", "O", "O", "O", "O", "O", "O", "O", "O", "O", "O", "O", "O", "O", "O", "O", "O", "O", "O", "O", "O", "O", "O", "O", "O", "O", "In", "In", "In", "Al", "Al", "Al", "Al", "Al", "Al", "Al", "Ga", "Ga", "Ga", "Ga", "Ga", "Ga", "Ga", "Ga", "Ga", "Ga", "O", "O", "O", "O", "O", "O", "O", "O", "O", "O", "O", "O", "O", "O", "O", "O", "O", "O", "O", "O", "O", "O", "O", "O", "O", "O", "O", "O", "O", "O", "Al", "Al", "Al", "Al", "Al", "Al", "Al", "Al", "Al", "Al", "Ga", "Ga", "Ga", "Ga", "Ga", "Ga", "Ga", "Ga", "Ga", "Ga"], "cell": [[12.268, 0.0, 0.0], [0.0, 3.037, 0.0], [5.246978, 0.0, 27.799978]], "positions": [[1.861829, 0.0, 0.683848], [12.760266, 0.0, 6.326179], [11.390703, 0.0, 11.96851], [8.062135, 1.5185, 0.451186], [6.692572, 1.5185, 6.093517], [5.323009, 1.5185, 11.735848], [5.5535, 0.0, 1.359284], [4.183937, 0.0, 7.001615], [2.814374, 0.0, 12.643946], [11.971689, 1.5185, 1.501123], [10.602126, 1.5185, 7.143454], [9.232563, 1.5185, 12.785785], [9.686109, 0.0, 2.592343], [8.316546, 0.0, 8.234674], [6.946983, 0.0, 13.877005], [3.311747, 1.5185, 2.449983], [1.942184, 1.5185, 8.092314], [12.840621, 1.5185, 13.734645], [1.364576, 0.0, 3.170517], [12.263013, 0.0, 8.812848], [7.57182, 1.5185, 3.338657], [6.202257, 1.5185, 8.980988], [5.041604, 0.0, 4.09301], [3.672041, 0.0, 9.735341], [11.324994, 1.5185, 4.246213], [9.955431, 1.5185, 9.888544], [9.199362, 0.0, 5.063364], [7.829799, 0.0, 10.705695], [2.867673, 1.5185, 4.898256], [13.76611, 1.5185, 10.540587], [7.639539, 0.0, 1.792389], [6.269976, 0.0, 7.43472], [4.900413, 0.0, 13.077051], [1.513563, 1.5185, 1.808799], [12.412, 1.5185, 7.45113], [11.042437, 1.5185, 13.093461], [3.178093, 0.0, 3.793542], [1.80853, 0.0, 9.435873], [9.477558, 1.5185, 3.965351], [8.107995, 1.5185, 9.607682], [10.966855, 0.0, 1.219566], [9.597292, 0.0, 6.861897], [8.227729, 0.0, 12.504228], [4.561281, 1.5185, 1.057844], [3.191718, 1.5185, 6.700175], [14.090155, 1.5185, 12.342506], [12.322026, 0.0, 4.528783], [10.952463, 0.0, 10.171114], [6.044414, 1.5185, 4.409256], [4.674851, 1.5185, 10.051587], [9.922682, 0.0, 17.47698], [8.483836, 0.0, 22.95464], [3.788682, 1.5185, 17.47698], [14.617836, 1.5185, 22.95464], [13.908868, 0.0, 18.284239], [12.470022, 0.0, 23.761899], [7.774868, 1.5185, 18.284239], [6.336022, 1.5185, 23.761899], [5.331307, 0.0, 19.224628], [16.160461, 0.0, 24.702288], [11.465307, 1.5185, 19.224628], [10.026461, 1.5185, 24.702288], [10.918032, 0.0, 14.464687], [9.479186, 0.0, 19.942347], [8.04034, 0.0, 25.420007], [4.784032, 1.5185, 14.464687], [15.613186, 1.5185, 19.942347], [14.17434, 1.5185, 25.420007], [14.608471, 0.0, 15.405077], [13.169625, 0.0, 20.882737], [11.730779, 0.0, 26.360397], [8.474471, 1.5185, 15.405077], [7.035625, 1.5185, 20.882737], [5.596779, 1.5185, 26.360397], [6.326656, 0.0, 16.212336], [4.88781, 0.0, 21.689996], [15.716964, 0.0, 27.167656], [12.460656, 1.5185, 16.212336], [11.02181, 1.5185, 21.689996], [9.582964, 1.5185, 27.167656], [15.768484, 0.0, 18.574853], [14.329638, 0.0, 24.052513], [9.634484, 1.5185, 18.574853], [8.195638, 1.5185, 24.052513], [12.748855, 0.0, 15.114462], [11.310009, 0.0, 20.592122], [9.871163, 0.0, 26.069782], [6.614855, 1.5185, 15.114462], [5.176009, 1.5185, 20.592122], [16.005163, 1.5185, 26.069782], [6.75599, 0.0, 17.992986], [5.317144, 0.0, 23.470646], [12.88999, 1.5185, 17.992986], [11.451144, 1.5185, 23.470646], [9.493348, 0.0, 15.69633], [8.054502, 0.0, 21.17399], [6.615656, 0.0, 26.65165], [3.359348, 1.5185, 15.69633], [14.188502, 1.5185, 21.17399], [12.749656, 1.5185, 26.65165]]}, "structure_after_relaxing_A": {"symbols": ["O", "O", "O", "O", "O", "O", "O", "O", "O", "O", "O", "O", "O", "O", "O", "O", "O", "O", "O", "O", "O", "O", "O", "O", "O", "O", "O", "O", "O", "O", "In", "In", "In", "Al", "Al", "Al", "Al", "Al", "Al", "Al", "Ga", "Ga", "Ga", "Ga", "Ga", "Ga", "Ga", "Ga", "Ga", "Ga", "O", "O", "O", "O", "O", "O", "O", "O", "O", "O", "O", "O", "O", "O", "O", "O", "O", "O", "O", "O", "O", "O", "O", "O", "O", "O", "O", "O", "O", "O", "Al", "Al", "Al", "Al", "Al", "Al", "Al", "Al", "Al", "Al", "Ga", "Ga", "Ga", "Ga", "Ga", "Ga", "Ga", "Ga", "Ga", "Ga"], "cell": [[12.268, 0.0, 0.0], [0.0, 3.037, 0.0], [5.246978, 0.0, 27.799978]], "positions": [[1.837418, 0.0, 0.687711], [12.760266, 0.0, 6.326179], [11.404297, -0.0, 11.958325], [8.127314, 1.5185, 0.454711], [6.692572, 1.5185, 6.093517], [5.307419, 1.5185, 11.72407], [5.575837, 0.0, 1.414701], [4.183937, 0.0, 7.001615], [2.784646, -0.0, 12.621208], [11.959861, 1.5185, 1.490384], [10.602126, 1.5185, 7.143454], [9.240323, 1.5185, 12.766244], [9.693439, 0.0, 2.601473], [8.316546, 0.0, 8.234674], [6.912457, -0.0, 13.805654], [3.304532, 1.5185, 2.458078], [1.942184, 1.5185, 8.092314], [12.838003, 1.5185, 13.737823], [1.360376, 0.0, 3.170782], [12.263013, 0.0, 8.812848], [7.574433, 1.5185, 3.339245], [6.202257, 1.5185, 8.980988], [5.035377, 0.0, 4.1071], [3.672041, 0.0, 9.735341], [11.326761, 1.5185, 4.248704], [9.955431, 1.5185, 9.888544], [9.199362, 0.0, 5.063364], [7.826275, -0.0, 10.69286], [2.867673, 1.5185, 4.898256], [13.75657, 1.5185, 10.531551], [7.662032, -0.0, 1.78734], [6.269976, 0.0, 7.43472], [4.852136, -0.0, 13.0487], [1.502584, 1.5185, 1.811317], [12.412, 1.5185, 7.45113], [11.053026, 1.5185, 13.078593], [3.174328, 0.0, 3.800037], [1.80853, 0.0, 9.435873], [9.477934, 1.5185, 3.967749], [8.107995, 1.5185, 9.607682], [10.953139, -0.0, 1.212558], [9.597292, 0.0, 6.861897], [8.227921, -0.0, 12.479611], [4.58987, 1.5185, 1.110366], [3.191718, 1.5185, 6.700175], [14.06655, 1.5185, 12.332226], [12.322026, 0.0, 4.528783], [10.953959, -0.0, 10.162625], [6.044414, 1.5185, 4.409256], [4.672258, 1.5185, 10.039032], [9.942394, 0.0, 17.490195], [8.483836, 0.0, 22.95464], [3.774861, 1.5185, 17.487227], [14.617836, 1.5185, 22.95464], [13.908868, 0.0, 18.284239], [12.474734, 0.0, 23.775184], [7.774868, 1.5185, 18.284239], [6.330292, 1.5185, 23.753093], [5.331307, 0.0, 19.224628], [16.177086, 0.0, 24.721751], [11.465307, 1.5185, 19.224628], [10.018404, 1.5185, 24.687988], [10.902154, -0.0, 14.442793], [9.479186, 0.0, 19.942347], [8.021254, -0.0, 25.403906], [4.795242, 1.5185, 14.599485], [15.613186, 1.5185, 19.942347], [14.197119, 1.5185, 25.403757], [14.593309, -0.0, 15.360044], [13.169625, 0.0, 20.882737], [11.690714, -0.0, 26.355261], [8.527309, 1.5185, 15.435518], [7.035625, 1.5185, 20.882737], [5.631693, 1.5185, 26.389533], [6.377213, 0.0, 16.231475], [4.88781, 0.0, 21.689996], [15.780781, 0.0, 27.214103], [12.46181, 1.5185, 16.201472], [11.02181, 1.5185, 21.689996], [9.505087, 1.5185, 27.120378], [15.768484, 0.0, 18.574853], [14.354363, 0.0, 24.056039], [9.634484, 1.5185, 18.574853], [8.178228, 1.5185, 24.048611], [12.726286, -0.0, 15.085057], [11.310009, 0.0, 20.592122], [9.83603, -0.0, 26.041343], [6.689141, 1.5185, 15.152532], [5.176009, 1.5185, 20.592122], [16.033571, 1.5185, 26.114216], [6.763405, 0.0, 18.009993], [5.317144, 0.0, 23.470646], [12.882933, 1.5185, 17.9893], [11.451144, 1.5185, 23.470646], [9.523541, 0.0, 15.709238], [8.054502, 0.0, 21.17399], [6.641463, 0.0, 26.698565], [3.3077, 1.5185, 15.72839], [14.188502, 1.5185, 21.17399], [12.730415, 1.5185, 26.561416]]}}, "run_times": ["r²SCAN relaxation of a strained layer in the DFT code, 2 runs (20 atoms): 49 to 50 s each on 16 vCPUs (AMD EPYC, Intel Xeon).", "r²SCAN bands and permittivity of a strained layer in the DFT code, 2 runs (20 atoms): 56 to 78 s each on 16 vCPUs (AMD EPYC).", "r²SCAN, HSE06, dielectric-dependent hybrid and spin–orbit levels of a strained layer in the DFT code, 2 runs (20 atoms): 77 to 171 s each on 16 vCPUs (Intel Xeon).", "r²SCAN relaxation of the superlattice (100 atoms): 90 s on 16 vCPUs (Intel Xeon)."]}